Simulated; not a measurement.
{"formula": "Ta2RuPt", "space_group": "P4/mmm", "property": "relaxed structure and formation energy", "method": {"name": "r²SCAN", "program": "dft", "known_error": "On alloys and other crystals with few anions or none in our tests, it missed measured formation enthalpies by 0.05 eV per atom and volumes by 1.5% on average. Its competing phases and elements may have used any of our builds. Put on one zero, their energies agreed within 0.13 meV per atom in nine of ten, but about one magnetic run in fifty ended in another state."}, "notes": ["A learned potential took the relaxation's first steps, and DFT finished it. No distortion of lower symmetry was looked for, except any that an order of spins or orbitals brings, so the crystal may be unstable against one.", "The values with spin–orbit coupling rest on a further run, with no atom moved. All the others leave it out.", "The hull is built from a list of measured and predicted phases of these elements, in the same method. Most of those were relaxed by a learned potential and then loosely by DFT, which in a few left the potential's cell as it was.", "In our tests the cohesive energies of 22 transition metals missed by 0.4 eV per atom on average, and a compound carries its elements' errors in proportion.", "The states at the Fermi level are averaged over about 0.1 eV.", "The formation energy is relative to bcc Ta, hcp Ru and fcc Pt.", "Our list of phases has no other structure of this formula, so none was compared."], "structure": {"cell": {"a": 4.065, "c": 3.851}, "sites": [["Ta", "2e", 0, 0.5, 0.5], ["Ru", "1a", 0, 0, 0], ["Pt", "1c", 0.5, 0.5, 0]], "relaxed_in": "r²SCAN", "before_relaxation": {"source": "a calculated one from the Alexandria database", "space_group": "P4/mmm", "cell": {"a": 4.076, "c": 3.904}, "sites": [["Ta", "2e", 0, 0.5, 0.5], ["Ru", "1a", 0, 0, 0], ["Pt", "1c", 0.5, 0.5, 0]]}}, "values": {"formation_energy_eV_per_atom": -0.511, "energy_above_hull_meV_per_atom": 49, "cohesive_energy_eV_per_atom": 7.48, "band_gap_eV": 0.0, "states_at_fermi_level_per_eV_per_atom": 0.72, "unenhanced_sommerfeld_coefficient_mJ_per_K2_per_mol_of_atoms": 1.69, "density_g_per_cm3": 17.17, "volume_Å3_per_atom": 15.91, "magnetic_order": "none", "formation_energy_with_spin_orbit_eV_per_atom": -0.516, "band_gap_with_spin_orbit_eV": 0.0, "states_at_fermi_level_with_spin_orbit_per_eV_per_atom": 0.72, "dimensions_of_bonding": 3, "is_polar": false, "nearest_neighbours_Å": {"Ta–Pt": 2.8, "Ta–Ru": 2.8}, "neighbours": {"Ta": "4 Ru at 2.80 Å, 4 Pt at 2.80 Å and 4 Ta at 2.87 Å [cuboctahedron]", "Ru": "8 Ta at 2.80 Å and 4 Pt at 2.87 Å [cuboctahedron]", "Pt": "8 Ta at 2.80 Å and 4 Ru at 2.87 Å [cuboctahedron]"}, "shortest_distances_of_other_pairs_Å": {"Ru–Ru": 3.85, "Pt–Pt": 3.85}, "lowest_mixture_of_other_formulas": [{"formula": "TaPt", "space_group": "P4/mmm", "share_of_atoms": 0.5, "formation_energy_eV_per_atom": -0.69, "structure_is_by_analogy": true}, {"formula": "TaRu", "space_group": "P2/m", "share_of_atoms": 0.5, "formation_energy_eV_per_atom": -0.429, "structure_is_from": "our own calculations"}], "energy_above_that_mixture_meV_per_atom": 49}, "notes_on_the_results": {"notes": ["No lower state came from starting with parallel or opposed spins."]}, "run_times": {"relaxation_and_ground_state": ["The learned potential PET-MAD, first guess at the structure, which DFT may not use (4 atoms): 19 s on 4 vCPUs (AMD EPYC).", "r²SCAN single point, 13 runs: from 6 s (4 atoms, 128 k-points, spin-polarised) to 20 s (8 atoms, 288 k-points, spin-polarised, light settings) on 4 vCPUs (Intel Xeon), summing to 2.4 min.", "r²SCAN relaxation (4 atoms, 588 k-points, 5 steps): 10 s on 4 vCPUs (Intel Xeon).", "r²SCAN relaxation (4 atoms, 3,072 k-points, 5 steps): 15 s on 16 vCPUs (Intel Xeon).", "r²SCAN single point with band energies (4 atoms, 686 k-points, bands at 307 k-points): 10 s on 4 vCPUs (Intel Xeon).", "r²SCAN single point with density of states (4 atoms, 2,304 k-points): 18 s on 4 vCPUs (Intel Xeon).", "r²SCAN+SOC single point with density of states (4 atoms, 2,304 k-points): 19 s on 16 vCPUs (Intel Xeon).", "Together these used 23 vCPU-minutes."]}}